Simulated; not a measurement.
{"formula": "C6H26N4O10S2", "space_group": "P-1", "property": "relaxed structure and formation energy", "method": {"name": "r²SCAN+rVV10", "program": "dft", "known_error": "On molecular and organic crystals with hydrogen in our tests, none with a Hubbard U, it put 14 formation energies 0.1 eV per atom below their measured enthalpies, and made volumes 5% too small, on average. Its competing phases and elements may have used any of our builds. Put on one zero, their energies agreed within 0.13 meV per atom in nine of ten, but about one magnetic run in fifty ended in another state."}, "notes": ["The hull is built from a list of measured and predicted phases of these elements, in the same method. Most of those were relaxed by a learned potential and then loosely by DFT, which in a few left the potential's cell as it was.", "The formation energy leaves out zero-point energy, which matters with so much hydrogen, and in our tests those of compounds rich in N–H bonds lay 0.06 to 0.19 eV per atom below their measured enthalpies.", "The cohesive energy is relative to free atoms, and not to free molecules.", "An organic compound can lie far above the hull and still keep, since its bonds change only over high barriers.", "The groups are judged by their atoms' distances, and leave out bonds to metals.", "A label such as C1 counts that element's sites, in the structure's order.", "The formation energy is relative to graphite, H₂ molecules, O₂ molecules, N₂ molecules and orthorhombic S₈.", "Our list of phases has no other structure of this formula, so none was compared.", "In a crystal of molecules, the gap in r²SCAN+rVV10 was typically 35 to 45% narrower than by G₀W₀ in our tests."], "values": {"formation_energy_eV_per_atom": -0.673, "energy_above_hull_meV_per_atom": 86, "cohesive_energy_eV_per_atom": 4.02, "band_gap_eV": 6.15, "gap_is_direct": false, "least_direct_gap_eV": 6.19, "density_g_per_cm3": 1.63, "volume_Å3_per_atom": 8.02, "magnetic_order": "none", "covalent_groups_of_non_metals_per_formula_unit": {"C6H22N4": 1, "H2O": 2, "SO4": 2}, "dimensions_of_bonding": 0, "is_polar": false, "nearest_neighbours_Å": {"H–O": 0.98, "H–N": 1.03, "C–H": 1.09, "O–S": 1.47}, "neighbours": {"C1, C2 and C3": "2 H at 1.09 Å (109° apart), 1 N at 1.48 to 1.49 Å and 1 C at 1.51 to 1.52 Å (N–C–C 109 to 113°)", "H1": "1 O at 0.98 Å, facing 1 O at 1.76 Å (O–H···O 171°)", "H2, H3, H4, H7, H11 and H13": "1 C at 1.09 Å", "H5, H8, H10 and H12": "1 N at 1.04 to 1.05 Å, facing 1 O at 1.64 to 1.73 Å (N–H···O 161 to 176°)", "H6": "1 O at 0.98 Å, facing 1 O at 1.73 Å (O–H···O 174°)", "H9": "1 N at 1.03 Å, facing 1 O at 1.85 Å (N–H···O 168°)", "O1": "2 H at 0.98 Å (106° apart)", "O2, O3, O4 and O5": "1 S at 1.47 to 1.50 Å", "N1": "2 H at 1.05 Å (108° apart) and 2 C at 1.48 and 1.49 Å (C–N–C 113°)", "N2": "3 H (1 at 1.03, 1 at 1.04 and 1 at 1.05 Å) and 1 C at 1.49 Å", "S": "4 O (1 at 1.47, 2 at 1.49 and 1 at 1.50 Å)"}, "lowest_mixture_of_other_formulas": [{"formula": "(NH4)2CO3·H2O", "space_group": "Pnma", "share_of_atoms": 0.531, "formation_energy_eV_per_atom": -0.855, "structure_is_from": "OQMD"}, {"formula": "H2O", "space_group": "R-3", "share_of_atoms": 0.219, "formation_energy_eV_per_atom": -1.067, "structure_is_from": "the Materials Project"}, {"formula": "(NH4)2S5", "space_group": "P2_1/c", "share_of_atoms": 0.117, "formation_energy_eV_per_atom": -0.3, "structure_is_from": "the Materials Project"}, {"formula": "C", "share_of_atoms": 0.094}, {"formula": "(NH4)2SO4", "space_group": "Pna2_1", "share_of_atoms": 0.039, "formation_energy_eV_per_atom": -0.92, "structure_is_from": "the Materials Project"}], "energy_above_that_mixture_meV_per_atom": 86}, "measured": ["Measured at 150 K: a = 7.265 Å, b = 7.301 Å, c = 8.388 Å, α = 90.26°, β = 100.32° and γ = 113.03° (Inorganic Chemistry, 2005; COD 4308894). The relaxed volume is 4.1% smaller. In the measured cell, the relaxed fractional coordinates put every atom but H within 0.12 Å of its measured place, and every H within 0.28 Å. A measured place of H is often rough, above all where it was found with X-rays, which hardly see H and put it too near the atom that it is bonded to.", "Measured: volume 8.36 Å³/atom (150 K, diffraction)."], "structure": {"cell": {"a": 7.253, "b": 7.184, "c": 8.232, "alpha": 88.49, "beta": 101.35, "gamma": 113.53}, "sites": [["C", "2i", 0.0067, 0.4558, 0.0848], ["C", "2i", 0.2237, 0.3287, 0.2889], ["C", "2i", 0.392, 0.2515, 0.31], ["H", "2i", 0.0258, 0.2661, 0.6023], ["H", "2i", 0.031, 0.5666, 0.1836], ["H", "2i", 0.0798, 0.2119, 0.3097], ["H", "2i", 0.1315, 0.6795, 0.9084], ["H", "2i", 0.1596, 0.283, 0.0293], ["H", "2i", 0.1768, 0.8336, 0.5317], ["H", "2i", 0.2691, 0.4591, 0.3752], ["H", "2i", 0.229, 0.9358, 0.2866], ["H", "2i", 0.2473, 0.0458, 0.1011], ["H", "2i", 0.3164, 0.5248, 0.1029], ["H", "2i", 0.4384, 0.2341, 0.4418], ["H", "2i", 0.454, 0.0241, 0.2205], ["H", "2i", 0.4748, 0.6415, 0.7341], ["O", "2i", 0.1214, 0.7629, 0.4216], ["O", "2i", 0.1344, 0.0946, 0.8909], ["O", "2i", 0.2821, 0.2974, 0.6714], ["O", "2i", 0.3005, 0.9689, 0.7208], ["O", "2i", 0.4965, 0.7473, 0.0809], ["N", "2i", 0.1844, 0.3971, 0.1176], ["N", "2i", 0.3234, 0.05, 0.2217], ["S", "2i", 0.3059, 0.156, 0.7984]], "relaxed_in": "r²SCAN+rVV10", "before_relaxation": {"source": "a measured one from the Crystallography Open Database", "space_group": "P-1", "cell": {"a": 7.265, "b": 7.301, "c": 8.388, "alpha": 90.26, "beta": 100.32, "gamma": 113.03}, "sites": [["C", "2i", 0.0054, 0.4579, 0.0828], ["C", "2i", 0.219, 0.3355, 0.2837], ["C", "2i", 0.3897, 0.264, 0.3066], ["H", "2i", 0.0096, 0.255, 0.5996], ["H", "2i", 0.0379, 0.575, 0.1718], ["H", "2i", 0.0971, 0.2271, 0.3029], ["H", "2i", 0.1154, 0.6654, 0.9129], ["H", "2i", 0.1592, 0.3012, 0.0386], ["H", "2i", 0.1857, 0.834, 0.5221], ["H", "2i", 0.2521, 0.4429, 0.3632], ["H", "2i", 0.2517, 0.9683, 0.2711], ["H", "2i", 0.2571, 0.0433, 0.1246], ["H", "2i", 0.2983, 0.5179, 0.1004], ["H", "2i", 0.4217, 0.2467, 0.4279], ["H", "2i", 0.4262, 0.0283, 0.2196], ["H", "2i", 0.4837, 0.6438, 0.7296], ["O", "2i", 0.1259, 0.7778, 0.4156], ["O", "2i", 0.1419, 0.1001, 0.8932], ["O", "2i", 0.2817, 0.2865, 0.6749], ["O", "2i", 0.2984, 0.9655, 0.722], ["O", "2i", 0.4942, 0.7504, 0.0877], ["N", "2i", 0.1848, 0.403, 0.1162], ["N", "2i", 0.3283, 0.0641, 0.2205], ["S", "2i", 0.3075, 0.1527, 0.7984]]}}, "notes_on_the_results": {"notes": ["DFT reaches this structure both by itself and after a learned potential has taken the relaxation's first steps. No distortion of lower symmetry was looked for, except any that an order of spins or orbitals brings, so the crystal may be unstable against one.", "The strongest bonds, judged by their lengths, form separate C₆H₂₂N₄, SO₄ and H₂O groups, and the shortest contact between those is H–O at 1.64 Å. Between atoms other than H it is O–N at 2.69 Å.", "The relaxed crystal is itself among the listed phases, and the Materials Project or the COD lists a sample in its space group.", "No moments survive from a start with parallel spins.", "The band gap is indirect, from the zone-boundary point k = (0.5, −0.5, 0) to Γ. The least direct gap lies at Γ. Here k is in the reciprocal axes of the conventional cell."]}, "run_times": {"relaxation_and_ground_state": ["The learned potential PET-MAD, first guess at the structure, which DFT may not use (48 atoms): 1.8 min on 4 vCPUs (AMD EPYC).", "r²SCAN+rVV10 single point, 2 runs (48 atoms, 24 k-points, spin-polarised): 10 s each on 16 vCPUs (AMD EPYC).", "r²SCAN+rVV10 relaxation, 4 runs (48 atoms): from 11 s (18 k-points, 6 steps) to 23 s (24 k-points, 11 steps) on 16 vCPUs (AMD EPYC), summing to 68 s.", "r²SCAN+rVV10 single point with band energies, 2 runs (48 atoms, 36 k-points): 11 s (bands at 44 k-points) and 19 s (bands at 117 k-points) on 16 vCPUs (AMD EPYC).", "Together these used 38 vCPU-minutes."]}}